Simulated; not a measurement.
{"title": "HCl breaking the Si–Si back bond of (*O)(*Si)(*SiCl)SiCl, on Si(100)-(2×1), with one Cl on each dimer atom", "sort": "cleavage of a back bond", "process": "chemical etching, by neutral molecules or atoms in a vacuum, with no ions, light or solvent", "equation": "(*O)(*Si)(*SiCl)SiCl + HCl(g) → (*O)(*SiCl)SiCl₂ + *SiH", "notation": "A star marks an atom that is bound to the rest of the solid, a dot a dangling bond, and (g) one molecule or atom in the gas.", "surface": "Si(100)-(2×1), with one Cl on each dimer atom. An O atom was put into one of the reacting atom's bonds to the solid.", "molecules": ["HCl, hydrogen chloride"], "series": [{"series": "A molecule breaks one of a surface atom's bonds (the proton's relay: none; the surface: Si(100)-(2×1), with one Cl on each dimer atom; the site: 1; the bond: to *Si (a back bond); the atom's end groups: Cl; the atom's bonds to the solid: 3; the O atoms in its back bonds: 1)", "what_changes": "the etchant", "here": "HCl"}, {"series": "A molecule breaks one of a surface atom's bonds (the etchant: HCl; the proton's relay: none; the surface: Si(100)-(2×1), with one Cl on each dimer atom; the site: 1; the atom's end groups: Cl; the atom's bonds to the solid: 3; the O atoms in its back bonds: 1; the kind of bond: one to the solid)", "what_changes": "the bond", "here": "to *Si (a back bond)"}, {"series": "A molecule breaks one of a surface atom's bonds (the etchant: HCl; the proton's relay: none; the surface: Si(100)-(2×1), with one Cl on each dimer atom; the site: 1; the bond: to *Si (a back bond); the atom's end groups: Cl; the atom's bonds to the solid: 3)", "what_changes": "the O atoms in its back bonds", "here": "1"}, {"series": "A molecule breaks one of a surface atom's bonds (the etchant: HX; the proton's relay: none; the surface: Si(100)-(2×1), with one X on each dimer atom; the site: 1; the bond: to *Si (a back bond); the atom's end groups: X; the atom's bonds to the solid: 3; the O atoms in its back bonds: 1)", "what_changes": "the halogen X", "here": "Cl"}], "method": {"slab": "The slab was cut from the bulk crystal, with 7 atomic layers and an H-capped back. The lowest 2 layers and their H are held. For this record DFT relaxed all but the 32 held atoms of the slab's 81 (Si₅₆H₁₆OCl₈), in a periodic cell of 10.87 by 10.87 Å at 90° (1.18 nm²) that is 27.5 Å high. The cell's sides and the held atoms' places were set beforehand, with our DFT code, another plane-wave PAW code.", "dft": "Plane-wave PAW DFT in VASP 6.6.1, with a cutoff of 500 eV, a 2×2 mesh of k-points shifted from Γ by 0.5 and 0.5 of a step, Gaussian smearing of 0.01 eV and a dipole correction. Each gas is one molecule in a box, at the same cutoff. The PAW datasets are VASP's Cl_h, H_GW, O_GW_new and Si, whose projectors are applied in real space on slabs. Structures were converged on r²SCAN+rVV10's own forces, to 0.03 eV/Å unless a doubt says otherwise, by our optimiser, in which a learned potential only chooses the next point. Each energy is then a single point from a fresh start, with its total moment held at a whole number. Where a closed shell on a slab had orbitals that polarise easily, or a narrow gap, a start with opposed moments was tried too, and a triplet if that won, if the gap was narrow or, in r²SCAN+rVV10, if one atom had filled and empty levels close together. A molecule with a small gap was tried at other total moments. Other methods began from r²SCAN+rVV10's moments, and on a slab kept an open shell's total. The lowest state is given, and that search can miss a lower one. The values in HSE06-D3(BJ), rev-vdW-DF2 and RPBE are such single points on r²SCAN+rVV10's structures, and not those methods' own minima or saddles. RPBE has no dispersion term, so can put a state that dispersion binds, as it does a large adsorbed molecule, far too high. Short launches in RPBE start each run, seed its spins, and print the charges of r²SCAN+rVV10's orbitals, which they then hold still. Their energies and forces, of which VASP can warn, aren't used. HSE06's exact exchange is on VASP's coarser grid (PRECFOCK = Fast), which by an estimate puts about 1% of such cases off by 0.02 to 0.05 eV, or over 10% of a small value.", "search": "Paths were searched with the potential PET-MAD (PET-MAD-S 1.6, learned from r²SCAN without spin), with D3(BJ) added. From 1 choice of reacting atoms it relaxed 95 poses with the bonds half made, tried to climb from 1 of them to saddles, and drove the bonds from 10 other starts, and found 9 paths, repeats included. 4 of the lowest paths were then tried in DFT. Each saddle has a negative curvature in DFT, and was followed down on both sides. A lower path, or another reaction altogether, may exist. Any barrier between the gas and the path's start wasn't searched for in DFT. Beside those counts, a second search from 21 new starts, with another learned potential, offered DFT two further paths. The lowest product was also sought by a second search, from new starts. ", "zero_point_terms": "They are harmonic, from the vibrations of 10 atoms at and around the reacting bonds, with all the others held. DFT's are from central differences of 0.03 Å, which soften the turning of an X–H, so that a free H₂'s or HF's reads up to about 200i cm⁻¹. "}, "known_errors": ["Where 17 saddles from the same search were set against experiments, mostly for small molecules on silicon and metals, r²SCAN+rVV10's energy from the gas was off by 0.38 eV on average (70% of their mean size), and too low in 16. Against seven measured activation energies of eliminations from silanes, halodisilanes and germanes in the gas, r²SCAN+rVV10 with zero-point terms was off by 0.18 eV on average (8%), and missed our mark on the changes between like reactions (0.28 eV off, or about 100% of their mean size). On those molecules ωB97M-V (7%) and CCSD(T) (5%) met our marks. The highest step of one atom's removal didn't predict the measured activation energies of eight whole etches of Si and SiO₂, and missed our mark. Three of those, all by halogens or their atoms, had a stage for which no path to a stable product was found, and the other five were off by 0.8 eV on average (about 80%). These checks, and any counts of repeated searches, are from calculations in our DFT code, another code. The quickest 26 of 28 steps that were searched afresh in both codes had the same sort of outcome, though in one a search found only a part of the path. Their r²SCAN+rVV10 barriers and other energies differed by a mean 0.018 eV (under 2%), and by at most 0.05 eV but for two reaction energies (0.13 and 0.28 eV), whose searches probably found different products. The other 2 weren't compared.", "In a random 44 steps with a whole barrier, a harder search from another seed moved that by a mean 0.04 eV (3%), and lowered no highest saddle by over 0.05 eV, but in two it found only a barrier 0.3 or 0.5 eV (5 or 48%) higher. Of eight with a partial or stray path, it lowered one by 1.05 eV (75% of those barriers' mean). Of 11 with no barrier, it gave a saddle in one. ", "Energies are electronic ones, extrapolated to no smearing, with no zero-point, thermal or entropy terms and no spin–orbit coupling. They hold for this slab and coverage, and the slab's size wasn't varied for this case."], "reacting_bonds": {"mechanism_searched": "The reacting Si atom gains Cl, and the Si atom from which it parts gains H.", "site_and_mechanism": "directly", "bonds_to_form": ["Si49–Cl82", "Si41–H83"], "bonds_to_break": ["Cl82–H83", "Si49–Si41"]}, "outcome": "Two saddles were found on the path. On the way other bonds change, and later change back (in intermediate 1, Si41–Cl82 and Si49–H83 formed). Its highest saddle adds the acid across the bond the other way round, and the H and the halogen then change places. ", "values": [{"quantity": "barrier", "definition": "The energy of saddle 1 less that of the adsorbed complex. It's the path's largest rise from a minimum to a later saddle. The path itself starts 0.39 eV above the latter, and no barrier between those two was calculated.", "eV": {"r²SCAN+rVV10": 1.45, "HSE06-D3(BJ)": 1.56, "rev-vdW-DF2": 1.32, "RPBE": 2.01}, "agreement": "The slab's 3 methods with dispersion span 0.24 eV, or 17% of r²SCAN+rVV10's value.", "zero_point_term_to_add_eV": {"r²SCAN+rVV10": -0.03}}, {"quantity": "saddle's energy from the gas", "definition": "The energy of saddle 1 less that of the reactants apart. It's negative where the saddle lies below the gas's level.", "eV": {"r²SCAN+rVV10": 1.29, "HSE06-D3(BJ)": 1.4, "rev-vdW-DF2": 1.18, "RPBE": 2.08}, "agreement": "The slab's 3 methods with dispersion agree on the sign, and span 0.22 eV, or 17% of r²SCAN+rVV10's value. RPBE, without dispersion, has the same sign as r²SCAN+rVV10.", "zero_point_term_to_add_eV": {"r²SCAN+rVV10": -0.01}}, {"quantity": "reverse barrier", "definition": "The energy of saddle 1 less that of the path's end. It's the largest such rise on the way back from the path's end.", "eV": {"r²SCAN+rVV10": 1.91, "HSE06-D3(BJ)": 1.89, "rev-vdW-DF2": 1.71, "RPBE": 1.84}, "agreement": "The slab's 3 methods with dispersion span 0.20 eV, or 10% of r²SCAN+rVV10's value.", "zero_point_term_to_add_eV": {"r²SCAN+rVV10": -0.08}}, {"quantity": "largest rise", "definition": "Each method's own largest rise from one state to a later one, between the reactants and the products, among the states that it calculated. In r²SCAN+rVV10 it's from the adsorbed complex to saddle 1.", "eV": {"r²SCAN+rVV10": 1.45, "HSE06-D3(BJ)": 1.56, "rev-vdW-DF2": 1.32, "RPBE": 2.08}, "agreement": "The slab's 3 methods with dispersion span 0.24 eV, or 17% of r²SCAN+rVV10's value.", "zero_point_term_to_add_eV": {"r²SCAN+rVV10": -0.03}}, {"quantity": "adsorption energy", "definition": "The energy of the adsorbed complex less that of the reactants apart. It's negative where the gas binds, before it reacts. Only places near the reacting sites were searched.", "eV": {"r²SCAN+rVV10": -0.16, "HSE06-D3(BJ)": -0.16, "rev-vdW-DF2": -0.14, "RPBE": 0.06}, "agreement": "The slab's 3 methods with dispersion agree on the sign, and span 0.02 eV, or 12% of r²SCAN+rVV10's value. RPBE, without dispersion, has the opposite sign to r²SCAN+rVV10.", "zero_point_term_to_add_eV": {"r²SCAN+rVV10": 0.02}}, {"quantity": "reaction energy", "definition": "The energy of the path's end less that of the reactants apart. It's negative where the step releases energy. The product is the minimum in which this path ends, and may not be the lowest.", "eV": {"r²SCAN+rVV10": -0.62, "HSE06-D3(BJ)": -0.5, "rev-vdW-DF2": -0.53, "RPBE": 0.24}, "agreement": "The slab's 3 methods with dispersion agree on the sign, and span 0.12 eV, or 19% of r²SCAN+rVV10's value. RPBE, without dispersion, has the opposite sign to r²SCAN+rVV10.", "zero_point_term_to_add_eV": {"r²SCAN+rVV10": 0.07}}], "rate_constants": {"about": "log₁₀ of rates in s⁻¹ over one saddle at one site, by harmonic transition-state theory. Each takes its method's energies, and r²SCAN+rVV10's quantum vibrations of the atoms that the zero-point terms cover, with those under 50 cm⁻¹ raised to that. The spread is that of the methods with dispersion. It isn't the whole error, since tunnelling, other paths, anharmonic motion and the other atoms' entropy are left out. None is given where a barrier is too low for the theory, or from a molecule that the method binds by under 3kT. They haven't been checked against measurements, and aren't rates of growth or etching.", "tables": [{"of": "From the gas over saddle 1. It's for a free site and an ideal gas at 1 Torr, and holds while adsorbed molecules mostly desorb again. None is given where they would mostly fill the site.", "rates": [{"celsius": 25, "log10_per_second": {"r²SCAN+rVV10": -19.0, "HSE06-D3(BJ)": -20.7, "rev-vdW-DF2": -17.1, "RPBE": -32.2}, "spread_in_decades": 3.6}, {"celsius": 250, "log10_per_second": {"r²SCAN+rVV10": -9.7, "HSE06-D3(BJ)": -10.7, "rev-vdW-DF2": -8.6, "RPBE": -17.2}, "spread_in_decades": 2.1}, {"celsius": 600, "log10_per_second": {"r²SCAN+rVV10": -4.6, "HSE06-D3(BJ)": -5.2, "rev-vdW-DF2": -4.0, "RPBE": -9.1}, "spread_in_decades": 1.2}]}, {"of": "From the adsorbed complex over saddle 1. The molecule can desorb instead, so this doesn't rank gases by how readily they react.", "rates": [{"celsius": 25, "log10_per_second": {"r²SCAN+rVV10": -13.0, "HSE06-D3(BJ)": -14.8, "rev-vdW-DF2": -10.9, "RPBE": null}, "spread_in_decades": 3.9}, {"celsius": 250, "log10_per_second": {"r²SCAN+rVV10": -2.9, "HSE06-D3(BJ)": -3.9, "rev-vdW-DF2": null, "RPBE": null}}]}, {"of": "Backwards from the path's end over saddle 1.", "rates": [{"celsius": 25, "log10_per_second": {"r²SCAN+rVV10": -18.0, "HSE06-D3(BJ)": -17.8, "rev-vdW-DF2": -14.7, "RPBE": -16.8}, "spread_in_decades": 3.3}, {"celsius": 250, "log10_per_second": {"r²SCAN+rVV10": -4.6, "HSE06-D3(BJ)": -4.4, "rev-vdW-DF2": -2.6, "RPBE": -3.9}, "spread_in_decades": 2.0}, {"celsius": 600, "log10_per_second": {"r²SCAN+rVV10": 2.6, "HSE06-D3(BJ)": 2.7, "rev-vdW-DF2": 3.8, "RPBE": 3.0}, "spread_in_decades": 1.2}]}]}, "notes": ["A separate search over sites and conformers found no product of this equation alone that lies more than 0.05 eV below this path's."], "states": {"about": "All of these are r²SCAN+rVV10's, unless a key names another method. An atom's number is its place in the cell, and a bonded neighbour is any atom within about 1.3 times the sum of the covalent radii, which at a saddle can be a mere contact. Energies count from the surface before the step, with any arriving gas far away. An imaginary wavenumber is from DFT's curvature along a direction that the optimiser's model gave, so its size is roughly a lower limit. Stiff vibrations are the harmonic ones above 1300 cm⁻¹, of the atoms around the reacting bonds alone. A slab's gap and edges are those of the whole thin slab at its k-points, surface states and underside included, so they aren't the material's own. Those points omit Γ, so they can overstate even the slab's gap, and serve only to compare states. Where a molecule has no bound empty level, its LUMO is a state of its box. The dipole is the whole cell's, and is positive where its positive end is on top. Bader's charges are left out where their basins were doubtful, and on a slab with covalent bonds between like atoms, where their signs can mislead. Hirshfeld's are on another scale, and are usually several times smaller. ", "in_order": [{"state": "the surface before the step", "is": "a minimum", "lengths_Å": {"Si49–Si41": 2.35}, "bonded_neighbours_Å": {"Si41": "Si50 2.33, Si37 2.35, Si49 2.35, Si34 2.39", "Si49": "O81 1.63, Cl73 2.04, Si41 2.35, Si52 2.41"}, "hirshfeld_charges_e": {"Si41": -0.02, "Si49": 0.24}, "gap_eV": {"r²SCAN+rVV10": 1.71, "HSE06-D3(BJ)": 2.16}, "band_edges_from_the_vacuum_eV": {"r²SCAN+rVV10": {"highest_filled": -6.27, "lowest_empty": -4.56}, "HSE06-D3(BJ)": {"highest_filled": -6.61, "lowest_empty": -4.45}}, "dipole_e_Å": -0.66}, {"state": "the arriving gas", "is": "a molecule of HCl", "lengths_Å": {"Cl82–H83": 1.28}, "stiff_vibrations_per_cm": [2979], "bonded_neighbours_Å": {"Cl82": "H83 1.28", "H83": "Cl82 1.28"}, "hirshfeld_charges_e": {"Cl82": -0.11, "H83": 0.11}, "homo_lumo_gap_eV": {"r²SCAN+rVV10": 7.79, "HSE06-D3(BJ)": 8.3}}, {"state": "the adsorbed complex", "is": "a minimum off the path, the lowest that was found with the gas whole, which may lie at another site", "energy_eV": -0.16, "lengths_Å": {"Cl82–H83": 1.28, "H83–Cl73": 2.69, "Cl82–Cl75": 3.66}, "stiff_vibrations_per_cm": [2926], "bonded_neighbours_Å": {"Cl73": "Si49 2.04", "Cl75": "Si51 2.05", "Cl82": "H83 1.28", "H83": "Cl82 1.28"}, "hirshfeld_charges_e": {"Cl73": -0.06, "Cl75": -0.08, "Cl82": -0.12, "H83": 0.07}, "gap_eV": {"r²SCAN+rVV10": 1.71, "HSE06-D3(BJ)": 2.16}, "dipole_e_Å": -0.84}, {"state": "the path's start", "is": "a minimum", "energy_eV": 0.23, "lengths_Å": {"Si49–Cl82": 3.65, "Si41–H83": 3.39, "Cl82–H83": 1.3, "Si49–Si41": 2.35}}, {"state": "saddle 1", "is": "a saddle", "energy_eV": 1.29, "lengths_Å": {"Si49–Cl82": 3.4, "Si41–H83": 1.65, "Cl82–H83": 1.9, "Si49–Si41": 2.68}, "angles_deg": {"H83–Cl82–Si49": 20, "Si41–Si49–Cl82": 58, "Cl82–H83–Si41": 117, "Si49–Si41–H83": 39}, "imaginary_wavenumber_per_cm": 500, "stiff_vibrations_per_cm": [1569], "bonded_neighbours_Å": {"Si41": "H83 1.65, Si50 2.34, Si37 2.36, Si34 2.39, Si49 2.68", "Si49": "O81 1.61, H83 1.74, Cl73 2.02, Si52 2.40, Si41 2.68", "Cl82": "Si46 2.64", "H83": "Si41 1.65, Si49 1.74"}, "hirshfeld_charges_e": {"Si41": 0.06, "Si49": 0.3, "Cl82": -0.16, "H83": -0.04}, "gap_eV": {"r²SCAN+rVV10": 1.68, "HSE06-D3(BJ)": 2.14}, "dipole_e_Å": -0.68, "other_bonds_since_the_reactants": "Si46–Cl82 formed"}, {"state": "intermediate 1", "is": "a minimum", "energy_eV": 0.04, "lengths_Å": {"Si49–Cl82": 3.24, "Si41–H83": 3.07, "Cl82–H83": 2.63, "Si49–Si41": 3.67}, "other_bonds_since_the_reactants": "Si41–Cl82 and Si49–H83 formed"}, {"state": "saddle 2", "is": "a saddle", "energy_eV": 0.93, "lengths_Å": {"Si49–Cl82": 2.42, "Si41–H83": 1.6, "Cl82–H83": 2.52, "Si49–Si41": 2.96}, "angles_deg": {"H83–Cl82–Si49": 38, "Si41–Si49–Cl82": 53, "Cl82–H83–Si41": 69, "Si49–Si41–H83": 23}, "imaginary_wavenumber_per_cm": 222, "stiff_vibrations_per_cm": [1812], "bonded_neighbours_Å": {"Si41": "H83 1.60, Si50 2.33, Si34 2.38, Si37 2.42, Cl82 2.45", "Si49": "O81 1.61, H83 1.61, Cl73 2.03, Cl82 2.42, Si52 2.44", "Cl82": "Si49 2.42, Si41 2.45", "H83": "Si41 1.60, Si49 1.61"}, "hirshfeld_charges_e": {"Si41": 0.09, "Si49": 0.32, "Cl82": -0.08, "H83": -0.1}, "gap_eV": {"r²SCAN+rVV10": 1.55, "HSE06-D3(BJ)": 2.0}, "dipole_e_Å": -0.63}, {"state": "the path's end", "is": "a minimum", "energy_eV": -0.62, "lengths_Å": {"Si49–Cl82": 2.03, "Si41–H83": 1.47, "Cl82–H83": 2.83, "Si49–Si41": 3.86}, "stiff_vibrations_per_cm": [2317], "bonded_neighbours_Å": {"Si41": "H83 1.47, Si34 2.33, Si50 2.35, Si37 2.35", "Si49": "O81 1.63, Cl82 2.03, Cl73 2.03, Si52 2.36", "Cl82": "Si49 2.03", "H83": "Si41 1.47"}, "hirshfeld_charges_e": {"Si41": 0.04, "Si49": 0.31, "Cl82": -0.06, "H83": -0.08}, "gap_eV": {"r²SCAN+rVV10": 1.71, "HSE06-D3(BJ)": 2.17}, "dipole_e_Å": -0.63}]}, "structures": {"about": "Positions in Å of the reacting groups and the atoms that hold them, with the vacuum along +z. The minima and saddles are r²SCAN+rVV10's. The slab is periodic in its plane, so two bonded atoms may be printed a cell apart.", "the path's start": "Si34 2.73 8.13 12.57; Si37 5.45 5.46 12.27; Si41 4.25 6.76 13.84; Si46 1.30 9.57 13.84; Si49 3.62 4.97 15.23; Si50 6.10 7.65 14.96; Si52 5.09 3.11 14.91; Cl73 3.75 5.23 17.29; O81 2.04 4.73 14.91; Cl82 2.74 8.29 16.46; H83 3.01 7.13 16.98", "saddle 1": "Si34 2.72 8.17 12.51; Si37 5.44 5.39 12.27; Si41 4.32 6.88 13.71; Si46 1.38 9.49 13.96; Si49 3.58 4.92 15.39; Si50 6.13 7.70 14.95; Si52 5.12 3.14 14.92; Cl73 3.61 5.22 17.38; O81 2.07 4.73 14.85; Cl82 2.62 8.15 15.87; H83 3.48 6.64 15.11", "saddle 2": "Si34 2.70 8.17 12.47; Si37 5.42 5.50 12.27; Si41 4.23 6.93 13.81; Si46 1.28 9.56 13.73; Si49 3.46 4.81 15.72; Si50 6.10 7.71 14.96; Si52 5.05 3.07 15.08; Cl73 3.40 4.65 17.75; O81 2.07 4.56 14.95; Cl82 2.81 7.13 15.80; H83 4.34 5.54 14.59", "the path's end": "Si34 2.74 8.23 12.36; Si37 5.40 5.45 12.27; Si41 4.16 6.91 13.65; Si46 1.28 9.56 13.63; Si49 3.44 4.08 16.18; Si50 5.96 7.73 14.92; Si52 5.16 2.93 15.05; Cl73 2.84 2.80 17.65; O81 2.20 4.44 15.17; Cl82 4.02 5.75 17.16; H83 3.23 6.12 14.47"}, "run_times": ["relaxations with the learned potential PET-MAD and D3(BJ) (81 atoms): 84 s on 8 vCPUs (AMD EPYC).", "r²SCAN+rVV10 relaxation in VASP, with the learned potential PET-MAD choosing the steps (81 atoms): 553 s on 16 vCPUs (AMD EPYC).", "r²SCAN+rVV10 single point in VASP, after a rough start in RPBE, 14 runs (81 to 83 atoms): 221 to 498 s each on 32 vCPUs (AMD EPYC, Intel Xeon).", "search for the step's paths with the learned potential PET-MAD and D3(BJ) (83 atoms): 2,026 s on 16 vCPUs (AMD EPYC).", "starts for a second search with the learned potential PET-MAD and D3(BJ) (83 atoms): 193 s on 8 vCPUs (Intel Xeon).", "searches for saddles and their ends with a learned potential, and not DFT (83 atoms): 145 s on one shared H100.", "single points on a second search's paths with the learned potential PET-MAD and D3(BJ) (83 atoms): 48 s on 4 vCPUs (AMD EPYC).", "r²SCAN+rVV10 relaxation in VASP, with the learned potential PET-MAD choosing the steps, 6 runs (81 to 83 atoms): 172 to 551 s each on 32 vCPUs (AMD EPYC, Intel Xeon).", "r²SCAN+rVV10 relaxation of a molecule in VASP, with the learned potential PET-MAD choosing the steps (2 atoms): 57 s on 8 vCPUs (AMD EPYC).", "r²SCAN+rVV10 single point of a molecule in VASP, after a rough start in RPBE (2 atoms): 91 s on 8 vCPUs (AMD EPYC).", "r²SCAN+rVV10 search for saddles and their ends in VASP, with the learned potential PET-MAD choosing the steps (83 atoms): 14,836 s on 32 vCPUs (Intel Xeon).", "search for the lowest product with the learned potential PET-MAD and D3(BJ) (83 atoms): 182 s on 16 vCPUs (AMD EPYC).", "first guesses at the step's saddles with the learned potential PET-MAD and D3(BJ) (83 atoms): 291 s on 16 vCPUs (AMD EPYC).", "relaxations with a learned potential, and not DFT (83 atoms): 36 s on one shared H100.", "checks of the proposed structures with the learned potential PET-MAD and D3(BJ) (83 atoms): 23 s on 8 vCPUs (AMD EPYC).", "rev-vdW-DF2 single point of a molecule in VASP, after a rough start in RPBE (2 atoms): 48 s on 8 vCPUs (AMD EPYC).", "RPBE single point of a molecule in VASP, after a rough start in RPBE (2 atoms): 26 s on 8 vCPUs (AMD EPYC).", "HSE06-D3(BJ) single point of a molecule in VASP, after a rough start in RPBE (2 atoms): 37 s on 8 vCPUs (AMD EPYC).", "rev-vdW-DF2 single point in VASP, after a rough start in RPBE, 6 runs (81 to 83 atoms): 228 to 347 s each on 16 vCPUs (AMD EPYC, Intel Xeon).", "RPBE single point in VASP, after a rough start in RPBE, 6 runs (81 to 83 atoms): 177 to 260 s each on 16 vCPUs (AMD EPYC, Intel Xeon).", "HSE06-D3(BJ) single point in VASP, after a rough start in RPBE, 6 runs (81 to 83 atoms): 732 to 1,352 s each on 32 vCPUs (AMD EPYC, Intel Xeon).", "r²SCAN+rVV10 force constants by finite differences in VASP, 6 runs (81 to 83 atoms): 4,133 to 6,863 s each on 32 vCPUs (AMD EPYC, Intel Xeon).", "r²SCAN+rVV10 force constants by finite differences in VASP (2 atoms): 359 s on 8 vCPUs (AMD EPYC).", "r²SCAN+rVV10 search for a saddle and its ends in VASP, with the learned potential PET-MAD choosing the steps, 2 runs (83 atoms): 1,595 to 1,767 s each on 32 vCPUs (AMD EPYC)."]}